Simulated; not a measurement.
{"formula": "AgInO2", "space_group": "R-3m", "property": "relaxed structure and ground state", "method": {"name": "r²SCAN0", "program": "dft", "in_general": "The crystal is relaxed with density functional theory in a plane-wave PAW code, using r²SCAN0, a hybrid of r²SCAN with a quarter of exact exchange, with spin. DFT starts from a learned potential's guess (PET-MAD or PET-OMat) where that lies near the starting structure, and from the starting structure too where the guess goes far. A few collinear magnetic orders are tried wherever a moment survives, and the relaxation keeps the starting symmetry unless such an order lowers it. All this is at 0 K, for perfectly ordered crystals, without zero-point energy, spin–orbit coupling, a Hubbard U or long-range dispersion forces. Here r²SCAN relaxes each crystal first and searches its magnetic orders. r²SCAN0 then relaxes it again on a coarser k-mesh, and its energy is corrected to the usual mesh by the change that r²SCAN shows between the two. In HSE06, where we tested it, that leaves an error of about 2 meV per atom in an insulator, and up to 20 in a metal. Where both functionals give a crystal no moments and a gap of over 0.15 eV, and r²SCAN shows that the coarser mesh displaces its structure, that is corrected in the same way."}, "structure": {"cell": {"a": 3.266, "c": 18.838}, "sites": [["Ag", "3a", 0, 0, 0], ["In", "3b", 0, 0, 0.5], ["O", "6c", 0, 0, 0.1102]], "relaxed_in": "r²SCAN0", "starting_structure": "a measured one from the Crystallography Open Database", "before_relaxation": {"space_group": "R-3m", "cell": {"a": 3.277, "c": 18.878}, "sites": [["Ag", "3a", 0, 0, 0], ["In", "3b", 0, 0, 0.5], ["O", "6c", 0, 0, 0.11]]}}, "values": {"volume_Å3_per_atom": 14.5, "density_g_per_cm3": 7.29, "formation_energy_eV_per_atom": -1.245, "band_gap_eV": 2.72, "least_direct_gap_eV": 3.67, "magnetic_order": "none"}, "measured": ["Measured at an unlisted temperature: a = 3.277 Å and c = 18.878 Å (Köhler and Jansen, Journal of Solid State Chemistry, 1987; COD 1509397). The relaxed volume is 0.9% smaller. In the measured cell, the relaxed fractional coordinates put every atom within 0.01 Å of its measured place."], "notes_on_the_results": {"notes": ["Relaxed AgInO₂: space group R-3m, 4 atoms in the primitive cell, 14.50 Å³ per atom, 7.29 g/cm³", "Neighbours: Ag has 2 O at 2.08 Å (180° apart). In has 6 O at 2.16 Å [InO₆ octahedron, angles 82 to 98°]. O has 1 Ag at 2.08 Å and 3 In at 2.16 Å. The shortest Ag–Ag distance is 3.27 Å, In–In 3.27 Å and Ag–In 3.66 Å.", "Formation energy: −1.245 eV per atom, from fcc Ag (space group Fm-3m), tetragonal In (space group I4/mmm) and O₂ molecules.", "Magnetism: no moments. No lower state with moments came from a search in r²SCAN, or from a start with high spins in r²SCAN0.", "r²SCAN had relaxed the crystal to 14.75 Å³ per atom.", "Band gap (r²SCAN0): 2.72 eV, indirect, from a point near k = (0.14, 0.43, 1) to Γ. The least direct gap is 3.67 eV, at Γ. On this structure r²SCAN's gap is 0.80 eV, and its least direct gap is 1.59 eV. Here k is in the reciprocal axes of the conventional cell."]}, "run_times": {"this_calculation": ["r²SCAN single point, 7 runs: from 3 s (4 atoms, 196 k-points, spin-polarised) to 10 s (8 atoms, 128 k-points, spin-polarised, light settings) on 4 vCPUs (AMD EPYC), summing to 32 s.", "r²SCAN relaxation (4 atoms, 432 k-points, 5 steps): 5 s on 4 vCPUs (AMD EPYC).", "r²SCAN0 single point, 3 runs (4 atoms): from 6 s (196 k-points) to 15 s (196 k-points, spin-polarised) on 16 vCPUs (AMD EPYC), summing to 27 s.", "r²SCAN0 single point, 2 runs (4 atoms, 196 k-points): 22 s and 35 s (spin-polarised) on 16 vCPUs (AMD EPYC).", "PBEsol+U single point (4 atoms, 49 k-points, spin-polarised): 3 s on 4 vCPUs (Intel Xeon).", "r²SCAN0 relaxation (4 atoms, 196 k-points, 5 steps): 17 s on 16 vCPUs (Intel Xeon).", "r²SCAN single point with band energies, 2 runs (4 atoms, 400 k-points): 4 s (bands at 214 k-points) and 4 s (bands at 33 k-points) on 4 vCPUs (AMD EPYC).", "r²SCAN0 single point with band energies (4 atoms, 256 k-points, bands at 3 k-points): 9 s on 16 vCPUs (AMD EPYC).", "Together these used 33 vCPU-minutes."]}}